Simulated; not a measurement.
{"formula": "NaLiOsCl6", "space_group": "P-31c", "property": "orbital make-up of the electronic states", "method": {"name": "r²SCAN, with Löwdin's projections of the states", "program": "our DFT code", "known_error": "In our tests on 61 crystals, our DFT code and VASP agreed within 0.05 eV on a centre and 1 point on a share nine times in ten, but another choice of orbitals often changes a share by 10 to 60% of itself, and typically moves a centre by 0.1 eV, or by 0.3 for an early metal's d and 0.7 for a metal's p."}, "notes": ["Our DFT code projects the states on free atoms' orbitals, made orthogonal by Löwdin's method, and our own script averages over energy, so counts and shares are approximate.", "A shell's centre is the mean energy of the middle 80% of its filled states, over all its element's atoms, and its marks are the means around their 10% and 90% points. Its count includes its share of the bonds, so a formally empty shell has one too.", "Energies are from the valence-band top, and states are counted down to −12 eV, or −17 for Cl 3p. A shell may have gaps between its marks, so its centre is a mean and needn't be a level. Weight in a distant band can pull a mark far out, and the centre too.", "The shares of the highest filled and the lowest empty state are means over any states that are degenerate with them. Those within 0.3 eV can differ, since a flatter band nearby can outweigh that state.", "The rest of the states lies in shells that aren't named, such as most elements' outer s, or in no orbital, as between the atoms. Most metals' empty p shells aren't projected on, so their neighbours' counts and shares take in part of that weight.", "These states are calculated without spin–orbit coupling, which would split Os 5d.", "The remaining notes are on the crystal's structure and ground state.", "The magnetic orders were compared without spin–orbit coupling, which is strong on Os, and can change which is lowest.", "r²SCAN can choose the wrong magnetic order, or give one to a crystal that really has none."], "caution": "The crystal's structure or ground state is in some doubt; see the notes after the results.", "values": {"filled_shells": {"Os 5d": {"electrons_per_atom": 6.0, "centre_eV": -3.54, "lower_mark_eV": -5.6, "upper_mark_eV": -0.3}, "Cl 3p": {"electrons_per_atom": 5.5, "centre_eV": -3.32, "lower_mark_eV": -5.4, "upper_mark_eV": -1.8}}, "shares_within_0.3_eV_of_the_valence_band_top_percent": {"Os 5d": 64, "Cl 3p": 33, "the rest": 3}, "shares_within_0.3_eV_of_the_conduction_band_bottom_percent": {"Os 5d": 70, "Cl 3p": 27, "the rest": 3}, "shares_of_the_highest_filled_state_percent": {"Os 5d": 62, "Cl 3p": 36, "the rest": 2}, "shares_of_the_lowest_empty_state_percent": {"Os 5d": 72, "Cl 3p": 25, "the rest": 4}}, "structure": {"cell": {"a": 6.329, "c": 11.988}, "sites": [["Na", "2b", 0, 0, 0], ["Li", "2c", "1/3", "2/3", 0.25], ["Os", "2d", "2/3", "1/3", 0.25], ["Cl", "12i", 0.0237, 0.3712, 0.6375]], "relaxed_in": "r²SCAN", "starting_structure": "a calculated one from the Alexandria database"}, "ground_state": {"method": "r²SCAN", "program": "our DFT code", "energy_above_hull_meV_per_atom": 10, "magnetic_order": "antiferromagnetic"}, "notes_on_the_results": {"notes": ["The remaining notes are on the crystal's structure and ground state.", "In its magnetic order, a distortion strains the crystal by up to 0.3% and shifts atoms by up to 0.03 Å, which is averaged out in the structure that is given.", "Without a U, the gap in r²SCAN of a compound with moments on an open d shell can be several times too narrow.", "By the formula's charges, its Os has four 5d electrons, and in an octahedron spin–orbit coupling usually leaves such an ion with no moment (J = 0). So the real crystal may well have no moments on Os, and no order of them. In our tests K₂OsBr₆ and Ba₂YIrO₆ kept their moments even with the coupling, though both are really non-magnetic (Warzanowski et al., doi:10.1103/PhysRevB.108.125120, 2023; and Hammerath et al., arXiv:1707.06027, 2017)."]}, "run_times": {"this_property": ["Our DFT code, r²SCAN single point with density of states (36 atoms, 45 k-points, 270-point k-mesh for the density of states, spin-polarised): 7.7 min on 16 vCPUs (Intel Xeon)."]}}